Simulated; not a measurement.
{"formula": "Ca(HSeO4)2·H2O", "space_group": "P2_1/c", "property": "Bader charges", "method": {"name": "r²SCAN+rVV10, with Bader's analysis of the density", "program": "our DFT code", "known_error": "In our tests on over 100 crystals, our DFT code's and VASP's mean charges of an element differed by 0.01 e in the median, and by about 0.3 e at most, in perchlorates, where our DFT code's match a calculation with all the electrons."}, "notes": ["Sites are numbered by element in the order of the structure's list, and are given only where an element's atoms differ by 0.05 e or more.", "A Bader charge is not an oxidation state: in a salt it's usually smaller, and in an alloy it also counts how the atoms share the space.", "Our own script averages the atoms' charges, and gives any maximum of the density on a bond between two like atoms of a non-metal or metalloid to those atoms.", "The remaining notes are on the crystal's structure and ground state.", "The gap in r²SCAN+rVV10 is typically 20 to 30% too narrow, by our tests."], "structure": {"cell": {"a": 5.743, "b": 14.903, "c": 8.072, "beta": 92}, "sites": [["Ca", "4e", 0.2221, 0.1038, 0.0766], ["H", "4e", 0.1471, 0.2003, 0.5001], ["H", "4e", 0.1627, 0.205, 0.6919], ["H", "4e", 0.2586, 0.5086, -0.0361], ["H", "4e", 0.4861, 0.7043, 0.9083], ["Se", "4e", 0.239, 0.5765, 0.2193], ["Se", "4e", 0.2787, 0.6324, 0.7089], ["O", "4e", 0.0041, 0.6358, 0.1824], ["O", "4e", 0.0235, 0.665, 0.6385], ["O", "4e", 0.2041, 0.5259, 0.3972], ["O", "4e", 0.2348, 0.2281, 0.5925], ["O", "4e", 0.2462, 0.0119, 0.5818], ["O", "4e", 0.2743, 0.5258, 0.7596], ["O", "4e", 0.3146, 0.6888, 0.8928], ["O", "4e", 0.4783, 0.6338, 0.2164], ["O", "4e", 0.4962, 0.6589, 0.5971]], "relaxed_in": "r²SCAN+rVV10", "starting_structure": "a measured one from the Crystallography Open Database"}, "values": {"mean_charges_e": {"Ca": 1.68, "H": 0.65, "Se": 2.98, "O": -1.14}, "charges_of_unlike_sites_e": {"O1": -1.12, "O2": -1.13, "O3": -1.18, "O4": -1.24, "O5": -1.11, "O6": -1.14, "O7": -1.13, "O8": -1.08, "O9": -1.12}, "mean_basin_volumes_Å3": {"Ca": 11.6, "H": 1.6, "Se": 8.0, "O": 15.4}}, "ground_state": {"method": "r²SCAN+rVV10", "program": "our DFT code", "energy_above_hull_meV_per_atom": 1, "magnetic_order": "none"}, "run_times": {"this_property": ["Our DFT code, r²SCAN+rVV10 single point with Bader charges (64 atoms, 60 k-points): 45 s on 16 vCPUs (AMD EPYC)."]}}